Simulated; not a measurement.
{"formula": "PdCu3", "space_group": "P4/mmm", "property": "optical response and colour of a metal", "method": {"name": "r²SCAN", "program": "dft", "known_error": "In our tests on 21 metals, its reflectance near 633 nm missed the measured one by 4 percentage points in the median, but by 19 to 28 in copper, TiN and AuAl₂, and in an earlier test by 38 in VN."}, "notes": ["The spectrum is that of independent particles, without local fields or spin–orbit coupling. The free electrons' damping isn't calculated, but taken as 0.1 eV. The transitions between bands are smeared by 0.1 eV, and their lifetimes, which would smooth peaks and dips, are left out.", "A reflectance is a flat surface's at normal incidence, and the colour is that of its mirror reflection in daylight. They and ε are means over polarisations. The film is free-standing and has that mean ε, and the sunlight is AM1.5G. The sphere is far smaller than the wavelength, and a value for a range is a mean over photon energy.", "r²SCAN puts the filled d bands of Cu too high, so any transitions from them begin too low, in a true metal by some tenths of an eV.", "The lowest plasmon is taken as the first energy at which ε₁ rises through zero with an ε₂ under 2, or under 5 if that zero is sharp."], "structure": {"cell": {"a": 3.687, "c": 25.491}, "sites": [["Pd", "1a", 0, 0, 0], ["Pd", "2g", 0, 0, 0.143], ["Pd", "2h", 0.5, 0.5, 0.2853], ["Pd", "2h", 0.5, 0.5, 0.4283], ["Cu", "1c", 0.5, 0.5, 0], ["Cu", "2e", 0, 0.5, 0.5], ["Cu", "2g", 0, 0, 0.2855], ["Cu", "2g", 0, 0, 0.4286], ["Cu", "2h", 0.5, 0.5, 0.1429], ["Cu", "4i", 0, 0.5, 0.0715], ["Cu", "4i", 0, 0.5, 0.2142], ["Cu", "4i", 0, 0.5, 0.3568]], "relaxed_in": "r²SCAN", "starting_structure": "a calculated one from the Materials Project"}, "values": {"unscreened_plasma_energy_of_free_electrons_eV": 5.84, "least_unscreened_plasma_energy_over_polarisations_eV": 5.63, "polarisation_of_plasmon_and_onset": "none, as they are those of the mean ε", "lowest_plasmon_eV": null, "interband_onset_eV": null, "reflectance_percent": {"450 nm": 56, "550 nm": 62, "633 nm": 66, "650 nm": 66}, "permittivity_at_633_nm": {"ε1": -10, "ε2": 16}, "interband_ε2": {"0.5 eV": 88, "0.75 eV": 58, "1 eV": 22, "1.25 eV": 25, "1.5 eV": 20, "2 eV": 15, "3 eV": 9.5, "5 eV": 5.2}, "plasmonic_quality_−ε1/ε2_at_633_nm": 0.66, "colour_CIELAB": {"L*": 83, "a*": 1, "b*": 6, "C*": 6}, "sunlight_absorbed_by_an_opaque_piece_percent": 30, "daylight_through_a_10_nm_film_percent": 29, "width_of_hyperbolic_range_eV": 0.0, "absorption_of_a_small_sphere_in_water_um2_per_um3": {"400 to 700 nm": 21, "700 to 1350 nm": 4.3}, "mean_interband_ε2_from_800_to_2500_nm": 42}, "ground_state": {"method": "r²SCAN", "program": "dft", "energy_above_hull_meV_per_atom": 0, "magnetic_order": "none"}, "notes_on_the_results": {"notes": ["The free electrons' plasma energy is 5.84 eV (5.9 across c and 5.6 along c). The mean ε₁ first rises through zero at 7.64 eV, but with an ε₂ of 2.7 that is too damped to count as a plasmon. With such a loss a zero counts only if its width is under a fifth of its energy, and this one's width is 6.57 eV. The mean ε has no plasmon up to 24 eV.", "Up to 8 eV, the mean ε₂ of the transitions between bands has a local peak of 104 at 0.6 eV. It is already over 1 at 0.3 eV, the lowest energy that is looked at, so no onset is given.", "The absorption of a small sphere of it in water has no strong, clear peak between 0.5 and 5 eV, but rises to 75 μm² per μm³ by 5 eV. The sphere's plasmon needs ε₁ near −3.5 and a small ε₂.", "From 7.55 eV to 7.69 eV, ε₁ is negative for one polarisation and positive for another, and that is the widest of several such stretches. But to count as hyperbolic it has to be larger in size than ε₂ in both, and no such range is 0.05 eV wide. Within that stretch it comes nearest at 7.61 eV, where ε is −0.07 + 2.7i across c and 0.06 + 2.8i along c.", "The remaining notes are on the crystal's structure and ground state.", "The crystal's relaxation began in space group P4mm with 28 atoms in the primitive cell, and ended within 0.03 Å of the higher symmetry of space group P4/mmm."]}, "run_times": {"this_property": ["r²SCAN single point with independent-particle optics (28 atoms, 196 k-points, 411 bands, k·p interpolation between the k-points): 1.9 min on 16 vCPUs (AMD EPYC)."]}}